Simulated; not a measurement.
{"formula": "Hg(OH)F", "space_group": "P2_12_12_1", "property": "spin–orbit splittings at the band edges", "method": {"name": "r²SCAN with spin–orbit coupling", "program": "dft", "known_error": "In our tests on 11 semiconductors with no atom heavier than tellurium, r²SCAN's split-off energies were typically 5% under the measured ones (in Carrier and Wei, arXiv:cond-mat/0403409), while its gaps are usually too narrow, and its spin splittings have had only one test against measurement (Sakano et al., arXiv:1205.3005)."}, "notes": ["The bands, and so the gap, were made self-consistent with spin–orbit coupling, with no atom moved.", "Coordinates of k are in the reciprocal axes of the conventional cell.", "The remaining notes are on the crystal's structure and ground state.", "The gap in r²SCAN is typically 20 to 30% too narrow, by our tests."], "caution": "Some of these results are doubtful; see the notes after them.", "structure": {"cell": {"a": 4.945, "b": 5.969, "c": 6.921}, "sites": [["Hg", "4a", 0.2463, 0.0039, 0.1386], ["O", "4a", 0.0361, 0.9023, 0.3891], ["H", "4a", 0.1397, 0.4893, 0.1081], ["F", "4a", 0.0957, 0.392, 0.6109]], "relaxed_in": "r²SCAN", "starting_structure": "a measured one from the Crystallography Open Database"}, "values": {"r²SCAN_gap_without_the_coupling_eV": 1.72, "r²SCAN_gap_with_the_coupling_eV": 1.62, "valence_top_at": "zone-boundary point k = (0, 0.5, 0)", "conduction_bottom_at": "Γ", "valence_spin_splitting_meV": 0, "valence_spin_splitting_coefficient_α_eV_Å": 0.09, "conduction_spin_splitting_meV": 0, "conduction_spin_splitting_coefficient_α_eV_Å": 0.06}, "ground_state": {"method": "r²SCAN", "program": "dft", "energy_above_hull_meV_per_atom": 0, "magnetic_order": "none"}, "notes_on_the_results": {"notes": ["r²SCAN's gap with the coupling, 1.62 eV, is well under HSE06's with spin–orbit coupling, 2.73, which can make the spin splittings many times too large.", "Without the coupling, neither edge is a threefold level that lies clear of the other bands, so no split-off energy is given.", "Spins at the valence edge: the band's two branches lie within 1 meV of each other. Near the zone-boundary point k = (0, 0.5, 0) they part by 2αk, with a linear coefficient α of 0.09 eV Å along [0 1 0] and next to nothing across it. The spins keep mostly to one axis, along [0 1 0]. Their component along it makes up 100% of their squared length, with each direction of k weighted by its splitting squared. Rashba's pattern makes up 0% of the spins' squared length, with the same weights.", "Spins at the conduction edge: the band's two branches lie within 1 meV of each other. Near Γ they part by 2αk, with a linear coefficient α of 0.06 eV Å along [0 1 0] and under 0.05 across it. The spins point towards the point or away from it, in a radial pattern, one way where k lies along [0 0 1] and the other way where it lies across that. Their component along any one axis makes up at most 63% of their squared length, with each direction of k weighted by its splitting squared. Rashba's pattern makes up 0% of the spins' squared length, with the same weights."]}, "run_times": {"this_property": ["r²SCAN+SOC single point with band energies (16 atoms, 48 k-points, with a search for the band edges over many further k-points): 36 s on 16 vCPUs (AMD EPYC)."]}}